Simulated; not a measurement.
{"material": "amorphous SiO₂/largely crystalline HfO₂ with an oxide layer of Al, at 3.6×10¹⁴ cations/cm²", "family": "thinner and thicker dipole layers between amorphous silica and largely crystalline hafnia", "design": {"dopant": "Al", "codopant": null, "share": 50, "cations": 4}, "added_cations_1e14_per_cm2": {"Al": 3.63}, "method": "Learned potentials made this structure. NEP89 quenched the two films, and PET-MAD relaxed them, and then, with every mass set to 25 u, melted the middle of the stack at 5000 K, held it at 3200 K for 4.5 ps, cooled it to 1400 K in 9 ps and then to 100 K, and relaxed it. r²SCAN at 500 eV (PAW, Γ point, dipole correction) then relaxed it for up to 12 steps, towards 0.12 eV/Å. Atoms tagged 0 stayed where the potentials put them, and those tagged 2 moved as one body. The undoped stacks' and crystalline oxides' values were calculated beforehand in the DFT code, with the same PAW files. A threshold shift is the vacuum step of a blank, which is the same stack with a layer of HfO₂, less this stack's. The blank's layer has as many cations as this one. What HSE06 adds to the blank is taken from a blank with eight. No cell was tested for whether bonds still join the silica to the hafnia.", "check_against_measurements": "At this dose the method failed its check. With La, Al and Y, mean shifts from the blank were 0.165 V off, where predicting no shift gives 0.166, though the three came out in the measured order. From the stack with no layer, which wasn't the check's zero, they were 0.05 V off. The measured values were interpolated or scaled from other doses, and the other elements and quantities are unchecked at this one. Measured with Al alone, in other stacks: +40 mV for each 10¹⁴/cm² (Suarez-Segovia et al., IEEE Electron Device Letters), and +0.12 V for 0.56 nm of its oxide (Zheng et al., IEEE Transactions on Electron Devices, 2022).", "limits": "There is no silicon channel, gate metal or fixed charge, and the layer was put at the interface by hand. The potentials have no explicit long-range electrostatics. PET-MAD's energies favour large dipoles more than r²SCAN's do, so it probably exaggerates differences between layers. The slab's free faces can set its gap. The melt's height is fixed by an assumed volume for each oxide, which the added thickness mostly repeats.", "note": "This is one small glass. Its step scatters from glass to glass by 0.6 to 1.2 V, depending on the layer, so only the mean of many is a prediction. A state's shares are as the DFT code divides it among the atoms, and another division would give other shares.", "zero_of_the_shifts": "The blank only adds HfO₂ to HfO₂, which should shift nothing, yet its vacuum step lies 0.21 ± 0.05 V from that of the stack with no layer, for an unknown cause. So the zero of these shifts is unsure by about that much, and those from the blank were mostly more negative than the measured ones.", "threshold_shift_of_all_cells_V": {"mean": 0.254, "standard_error": 0.081, "cells": 128, "mean_from_the_stack_with_no_layer": 0.468}, "r2SCAN": {"vacuum_step_hafnia_less_silica_eV": -2.688, "slab_gap_eV": 3.764, "highest_filled_state_shares": {"O": 0.95, "Si": 0.03, "Hf": 0.0, "Al": 0.01}, "lowest_empty_state_shares": {"O": 0.39, "Si": 0.0, "Hf": 0.61, "Al": 0.0}, "threshold_shift_V": 1.771, "largest_force_left_eV_per_angstrom": 0.099, "dopants": {"Al": {"effective_coordination_number": 4.14, "oxygen_bond_angstrom": 1.795, "share_of_its_oxygens_on_Si": 0.5, "share_of_its_oxygens_on_Hf": 0.57}}, "Si_O_Si_bridges": 42, "oxygens_on_one_Si": 12, "O_O_bonds": 0}, "structure_from_the_learned_potentials": {"cell_angstrom": [10.5, 10.5, 27.0], "elements": "O Si O O O O O O Si Si O O O Si O O O Si O O Si O O O Si Si O Si Si Si Si O O O O O O Si Si O Si O Si O O O O O Si Si O O O Si O O O Si O O Si O Si O O Si Si O O O O O Hf O O O Hf O O O O O O O O O Hf O Hf O O O O O O O Hf O O O O O Hf O Hf O O O Hf O Hf Hf Hf O O O Hf O Hf Hf O O O Hf Hf O Hf O Hf O O Hf O O O Hf O Hf Hf Hf O Hf O O O O O Al O Al O O Al Al", "tags": "1100001100011111010100011011000110001000100101011100010010010101011010002121112222112222121221221112211112122222121211112112212221221111121221111111111111", "positions_angstrom": [[7.974, 3.42, 11.764], [0.816, 1.107, 9.278], [7.84, 9.416, 5.59], [8.157, 5.403, 7.379], [1.144, 0.239, 5.837], [3.814, 4.537, 5.577], [6.66, 8.284, 9.827], [6.876, 0.791, 9.552], [5.002, 1.686, 6.112], [2.759, 5.348, 6.54], [5.724, 2.92, 5.366], [6.555, 9.885, 11.826], [4.715, 10.108, 10.151], [5.052, 10.384, 11.73], [10.093, 5.101, 15.466], [5.635, 7.298, 12.129], [7.448, 3.324, 8.888], [8.654, 4.866, 11.343], [1.737, 1.59, 7.959], [1.407, 8.84, 12.24], [8.158, 5.497, 5.752], [0.932, 2.723, 5.639], [3.029, 6.828, 5.958], [9.322, 4.762, 9.836], [2.344, 9.935, 13.001], [9.995, 9.21, 8.642], [10.012, 8.481, 10.09], [1.614, 2.407, 11.937], [6.322, 9.556, 6.156], [4.019, 7.942, 6.574], [8.679, 4.283, 8.43], [5.364, 5.88, 9.9], [9.574, 5.239, 12.602], [1.177, 5.092, 6.439], [6.14, 9.698, 7.774], [0.122, 8.522, 5.594], [8.865, 2.936, 14.448], [4.744, 5.787, 8.436], [5.435, 4.437, 5.821], [9.903, 0.354, 8.692], [6.316, 6.946, 10.731], [5.652, 0.36, 5.496], [0.051, 3.935, 6.217], [5.441, 3.869, 12.809], [9.838, 3.474, 7.611], [5.248, 2.916, 10.141], [8.956, 8.503, 7.63], [1.243, 10.365, 10.266], [0.283, 9.402, 11.211], [6.261, 2.229, 9.034], [4.578, 7.365, 8.011], [5.369, 8.294, 5.742], [9.338, 4.465, 5.263], [0.433, 5.208, 16.873], [8.583, 6.984, 5.352], [2.973, 9.179, 6.483], [0.874, 2.285, 10.439], [1.333, 9.26, 6.441], [5.412, 1.902, 7.658], [3.101, 3.069, 11.668], [9.041, 8.372, 6.008], [1.178, 3.895, 17.41], [1.845, 1.586, 6.339], [1.92, 0.944, 12.61], [5.596, 4.886, 7.383], [4.696, 2.945, 11.673], [6.15, 9.789, 9.377], [3.397, 1.702, 5.93], [9.546, 9.951, 12.088], [3.217, 5.222, 8.123], [0.969, 8.95, 7.997], [6.674, 5.241, 5.122], [6.545, 7.855, 21.451], [3.93, 9.734, 12.676], [0.001, 6.116, 21.825], [1.47, 6.52, 16.819], [7.999, 9.619, 15.603], [9.355, 0.624, 16.072], [2.443, 9.613, 21.872], [5.248, 9.604, 21.821], [2.762, 4.357, 20.048], [0.042, 4.368, 19.861], [4.403, 9.708, 18.156], [3.984, 2.707, 18.213], [2.444, 6.107, 21.866], [8.018, 0.858, 20.06], [6.544, 0.856, 21.448], [7.69, 9.609, 21.878], [2.753, 2.906, 16.581], [0.048, 0.859, 19.865], [6.612, 2.577, 17.973], [10.494, 2.62, 21.815], [2.767, 0.858, 20.057], [3.84, 8.076, 16.294], [5.298, 7.849, 19.863], [8.02, 7.862, 20.067], [2.888, 9.945, 16.347], [4.728, 6.246, 14.447], [6.857, 0.456, 16.619], [5.291, 4.354, 19.855], [2.438, 2.612, 21.867], [9.352, 8.021, 16.117], [5.313, 1.081, 17.74], [9.367, 9.562, 18.27], [7.289, 2.334, 13.268], [0.05, 7.874, 19.872], [5.239, 1.468, 12.246], [8.014, 4.364, 20.055], [3.882, 6.106, 20.338], [7.685, 2.609, 21.866], [9.132, 6.112, 20.351], [1.294, 4.361, 21.445], [3.445, 6.017, 15.982], [5.297, 0.851, 19.86], [1.416, 9.434, 17.613], [5.247, 6.1, 21.817], [5.32, 7.849, 17.72], [9.751, 6.002, 17.845], [0.08, 7.986, 17.724], [8.111, 6.281, 16.253], [5.243, 2.607, 21.814], [7.748, 0.443, 13.947], [6.729, 8.16, 16.332], [1.3, 7.862, 21.455], [1.294, 0.861, 21.449], [4.225, 6.108, 18.038], [3.883, 9.608, 20.343], [7.69, 6.105, 21.876], [9.127, 2.613, 20.341], [9.284, 2.332, 18.068], [10.5, 9.62, 21.836], [3.878, 2.608, 20.337], [4.851, 4.424, 16.215], [7.754, 4.365, 16.773], [7.537, 8.392, 13.905], [8.041, 2.356, 16.373], [2.54, 4.398, 15.276], [6.54, 4.356, 21.443], [10.47, 0.762, 17.715], [9.136, 9.612, 20.355], [2.768, 7.86, 20.06], [5.973, 4.483, 17.886], [1.606, 1.277, 16.667], [6.831, 6.332, 17.923], [7.634, 6.113, 11.116], [0.822, 3.238, 13.032], [6.405, 2.885, 14.951], [7.974, 9.66, 12.718], [7.088, 5.74, 14.563], [6.218, 7.117, 13.736], [2.176, 9.687, 14.584], [4.053, 1.117, 16.159], [5.647, 4.528, 14.527], [10.075, 4.135, 13.854]]}, "structure_after_r2SCAN": {"cell_angstrom": [10.5, 10.5, 27.0], "elements": "O Si O O O O O O Si Si O O O Si O O O Si O O Si O O O Si Si O Si Si Si Si O O O O O O Si Si O Si O Si O O O O O Si Si O O O Si O O O Si O O Si O Si O O Si Si O O O O O Hf O O O Hf O O O O O O O O O Hf O Hf O O O O O O O Hf O O O O O Hf O Hf O O O Hf O Hf Hf Hf O O O Hf O Hf Hf O O O Hf Hf O Hf O Hf O O Hf O O O Hf O Hf Hf Hf O Hf O O O O O Al O Al O O Al Al", "tags": "1100001100011111010100011011000110001000100101011100010010010101011010002121112222112222121221221112211112122222121211112112212221221111121221111111111111", "positions_angstrom": [[7.99, 3.54, 11.711], [0.81, 1.112, 9.249], [7.84, 9.416, 5.59], [8.157, 5.403, 7.379], [1.144, 0.239, 5.837], [3.814, 4.537, 5.577], [6.703, 8.331, 9.798], [6.891, 0.818, 9.536], [5.002, 1.686, 6.112], [2.759, 5.348, 6.54], [5.724, 2.92, 5.366], [6.565, 9.973, 11.764], [4.709, 10.141, 10.119], [5.05, 10.438, 11.688], [10.116, 5.199, 15.353], [5.592, 7.417, 12.038], [7.448, 3.324, 8.888], [8.679, 4.981, 11.302], [1.737, 1.59, 7.959], [1.438, 8.853, 12.188], [8.158, 5.497, 5.752], [0.932, 2.723, 5.639], [3.029, 6.828, 5.958], [9.314, 4.851, 9.799], [2.356, 9.975, 12.93], [9.995, 9.21, 8.642], [10.028, 8.489, 10.092], [1.607, 2.438, 11.862], [6.322, 9.556, 6.156], [4.019, 7.942, 6.574], [8.679, 4.283, 8.43], [5.409, 5.89, 9.883], [9.654, 5.338, 12.519], [1.177, 5.092, 6.439], [6.14, 9.698, 7.774], [0.122, 8.522, 5.594], [8.884, 3.044, 14.334], [4.744, 5.787, 8.436], [5.435, 4.437, 5.821], [9.903, 0.354, 8.692], [6.322, 7.005, 10.681], [5.652, 0.36, 5.496], [0.051, 3.935, 6.217], [5.418, 3.944, 12.709], [9.838, 3.474, 7.611], [5.236, 2.94, 10.088], [8.956, 8.503, 7.63], [1.292, 10.378, 10.216], [0.322, 9.438, 11.163], [6.262, 2.24, 9.007], [4.578, 7.365, 8.011], [5.369, 8.294, 5.742], [9.338, 4.465, 5.263], [0.482, 5.345, 16.738], [8.583, 6.984, 5.352], [2.973, 9.179, 6.483], [0.83, 2.297, 10.4], [1.333, 9.26, 6.441], [5.412, 1.902, 7.658], [3.079, 3.122, 11.588], [9.041, 8.372, 6.008], [1.3, 4.066, 17.256], [1.845, 1.586, 6.339], [1.955, 0.981, 12.524], [5.596, 4.886, 7.383], [4.67, 2.991, 11.602], [6.158, 9.825, 9.363], [3.397, 1.702, 5.93], [9.607, 10.066, 12.018], [3.217, 5.222, 8.123], [0.969, 8.95, 7.997], [6.674, 5.241, 5.122], [6.608, 8.012, 21.245], [3.948, 9.773, 12.654], [0.064, 6.273, 21.619], [1.49, 6.678, 16.63], [8.08, 9.751, 15.457], [9.436, 0.769, 15.898], [2.506, 9.769, 21.666], [5.311, 9.761, 21.615], [2.825, 4.514, 19.842], [0.105, 4.525, 19.655], [4.451, 9.869, 17.959], [4.046, 2.861, 18.012], [2.507, 6.264, 21.66], [8.081, 1.015, 19.854], [6.607, 1.012, 21.242], [7.753, 9.766, 21.672], [2.84, 3.07, 16.343], [0.112, 1.016, 19.658], [6.662, 2.721, 17.818], [10.557, 2.777, 21.609], [2.83, 1.014, 19.851], [3.868, 8.225, 16.119], [5.362, 8.006, 19.657], [8.083, 8.019, 19.861], [2.941, 10.103, 16.202], [4.787, 6.38, 14.328], [6.939, 0.6, 16.468], [5.354, 4.511, 19.649], [2.501, 2.768, 21.661], [9.407, 8.141, 15.942], [5.371, 1.233, 17.529], [9.405, 9.716, 18.067], [7.291, 2.427, 13.159], [0.113, 8.03, 19.666], [5.208, 1.525, 12.204], [8.077, 4.52, 19.849], [3.945, 6.263, 20.132], [7.748, 2.766, 21.66], [9.195, 6.269, 20.145], [1.357, 4.518, 21.238], [3.446, 6.17, 15.786], [5.36, 1.008, 19.654], [1.463, 9.594, 17.46], [5.31, 6.257, 21.611], [5.354, 7.992, 17.518], [9.799, 6.149, 17.703], [0.134, 8.138, 17.53], [8.158, 6.406, 16.077], [5.306, 2.764, 21.608], [7.793, 0.544, 13.812], [6.782, 8.325, 16.172], [1.363, 8.019, 21.249], [1.358, 1.018, 21.243], [4.254, 6.247, 17.835], [3.946, 9.765, 20.137], [7.753, 6.262, 21.67], [9.19, 2.769, 20.135], [9.373, 2.497, 17.887], [10.563, 9.777, 21.63], [3.941, 2.765, 20.131], [4.81, 4.508, 16.031], [7.789, 4.503, 16.624], [7.606, 8.477, 13.768], [8.106, 2.495, 16.233], [2.53, 4.564, 15.056], [6.603, 4.513, 21.237], [10.547, 0.91, 17.519], [9.199, 9.769, 20.149], [2.831, 8.017, 19.854], [5.986, 4.606, 17.681], [1.692, 1.439, 16.506], [6.837, 6.46, 17.713], [7.648, 6.226, 11.156], [0.824, 3.252, 12.975], [6.44, 3.01, 14.838], [8.023, 9.75, 12.589], [7.121, 5.84, 14.417], [6.269, 7.233, 13.602], [2.131, 9.762, 14.507], [4.12, 1.265, 15.944], [5.665, 4.644, 14.379], [10.118, 4.218, 13.757]]}, "run_times": ["melt and quench of 2 cells with the learned potential PET-MAD, 64 runs (154 atoms): 1,910 to 7,190 s each on 4 vCPUs (AMD EPYC, Intel Xeon).", "r²SCAN relaxation, 128 runs (154 atoms): 103 to 840 s each on 16 vCPUs (AMD EPYC, Intel Xeon).", "HSE06 single point, 4 runs (154 atoms): 361 to 595 s each on 16 vCPUs (AMD EPYC)."]}